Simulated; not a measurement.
{"formula": "LiCaMgSiN3", "space_group": "C2/m", "property": "Bader charges", "method": {"name": "r²SCAN, with Bader's analysis of the density", "program": "our DFT code", "known_error": "In our tests on over 100 crystals, our DFT code's and VASP's mean charges of an element differed by 0.01 e in the median, and by about 0.3 e at most, in perchlorates, where our DFT code's match a calculation with all the electrons."}, "notes": ["A Bader charge is not an oxidation state: in a salt it's usually smaller, and in an alloy it also counts how the atoms share the space.", "Our own script averages the atoms' charges, and gives any maximum of the density on a bond between two like atoms of a non-metal or metalloid to those atoms.", "The remaining notes are on the crystal's structure and ground state.", "The gap in r²SCAN is typically 20 to 30% too narrow, by our tests."], "structure": {"cell": {"a": 5.55, "b": 9.82, "c": 5.984, "beta": 97.03}, "sites": [["Li", "4i", 0.1804, 0, 0.41], ["Ca", "4g", 0, 0.1804, 0], ["Mg", "4h", 0, 0.2648, 0.5], ["Si", "4i", 0.37, 0, 0.8216], ["N", "4i", 0.3081, 0, 0.1102], ["N", "8j", 0.2464, 0.3549, 0.3103]], "relaxed_in": "r²SCAN", "starting_structure": "a calculated one from the Materials Project"}, "values": {"mean_charges_e": {"Li": 0.88, "Ca": 1.48, "Mg": 1.69, "Si": 3.13, "N": -2.39}, "mean_basin_volumes_Å3": {"Li": 3.3, "Ca": 12.3, "Mg": 5.1, "Si": 3.3, "N": 19.0}}, "ground_state": {"method": "r²SCAN", "program": "our DFT code", "energy_above_hull_meV_per_atom": 3, "magnetic_order": "none"}, "run_times": {"this_property": ["Our DFT code, r²SCAN single point with Bader charges (14 atoms, 240 k-points): 22 s on 4 vCPUs (AMD EPYC)."]}}